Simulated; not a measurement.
{"formula": "MoPdPt4", "space_group": "C2/m", "property": "relaxed structure and formation energy", "method": {"name": "r²SCAN", "program": "dft", "known_error": "On alloys and other crystals with few anions or none in our tests, it missed measured formation enthalpies by 0.05 eV per atom and volumes by 1.5% on average. Its competing phases and elements may have used any of our builds. Put on one zero, their energies agreed within 0.13 meV per atom in nine of ten, but about one magnetic run in fifty ended in another state."}, "notes": ["A learned potential took the relaxation's first steps, and DFT finished it. No distortion of lower symmetry was looked for, except any that an order of spins or orbitals brings, so the crystal may be unstable against one.", "The values with spin–orbit coupling rest on a further run, with no atom moved. All the others leave it out.", "The hull is built from a list of measured and predicted phases of these elements, in the same method. Most of those were relaxed by a learned potential and then loosely by DFT, which in a few left the potential's cell as it was.", "In our tests the cohesive energies of 22 transition metals missed by 0.4 eV per atom on average, and a compound carries its elements' errors in proportion.", "The states at the Fermi level are averaged over about 0.1 eV.", "A label such as Pt1 counts that element's sites, in the structure's order.", "The formation energy is relative to bcc Mo, fcc Pd (ferromagnetic in r²SCAN, unlike the real metal; the moments lower that metal by about 10 meV per Pd atom) and fcc Pt.", "Our list of phases has no other structure of this formula, so none was compared."], "structure": {"cell": {"a": 4.804, "b": 8.355, "c": 4.804, "beta": 109.77}, "sites": [["Mo", "2a", 0, 0, 0], ["Pd", "2d", 0, 0.5, 0.5], ["Pt", "4g", 0, 0.334, 0], ["Pt", "4h", 0, 0.162, 0.5]], "relaxed_in": "r²SCAN", "before_relaxation": {"source": "a calculated one from the Alexandria database", "space_group": "C2/m", "cell": {"a": 4.844, "b": 8.414, "c": 4.841, "beta": 109.87}, "sites": [["Mo", "2a", 0, 0, 0], ["Pd", "2d", 0, 0.5, 0.5], ["Pt", "4g", 0, 0.3338, 0], ["Pt", "4h", 0, 0.162, 0.5]]}}, "values": {"formation_energy_eV_per_atom": -0.198, "energy_above_hull_meV_per_atom": 40, "cohesive_energy_eV_per_atom": 5.61, "band_gap_eV": 0.0, "states_at_fermi_level_per_eV_per_atom": 1.04, "unenhanced_sommerfeld_coefficient_mJ_per_K2_per_mol_of_atoms": 2.44, "density_g_per_cm3": 17.98, "volume_Å3_per_atom": 15.12, "magnetic_order": "none", "formation_energy_with_spin_orbit_eV_per_atom": -0.19, "band_gap_with_spin_orbit_eV": 0.0, "states_at_fermi_level_with_spin_orbit_per_eV_per_atom": 1.04, "dimensions_of_bonding": 3, "is_polar": false, "nearest_neighbours_Å": {"Pt–Pt": 2.71, "Mo–Pt": 2.76, "Pd–Pt": 2.76}, "neighbours": {"Mo": "10 Pt (4 at 2.76, 4 at 2.77 and 2 at 2.79 Å) and 2 Pd at 2.76 Å [cuboctahedron]", "Pd": "10 Pt (4 at 2.76, 4 at 2.77 and 2 at 2.82 Å) and 2 Mo at 2.76 Å [cuboctahedron]", "Pt1": "7 Pt at 2.76 to 2.80 Å, 3 Mo (2 at 2.77 and 1 at 2.79 Å) and 2 Pd at 2.77 Å [cuboctahedron]", "Pt2": "7 Pt at 2.71 to 2.82 Å, 3 Pd (2 at 2.76 and 1 at 2.82 Å) and 2 Mo at 2.76 Å [cuboctahedron]"}, "lowest_mixture_of_other_formulas": [{"formula": "MoPt4", "space_group": "I4/m", "share_of_atoms": 0.486, "formation_energy_eV_per_atom": -0.279, "structure_is_by_analogy": true}, {"formula": "MoPd3Pt3", "space_group": "P6_3/m", "share_of_atoms": 0.389, "formation_energy_eV_per_atom": -0.201, "structure_is_from": "OQMD"}, {"formula": "MoPt8", "space_group": "I4/mmm", "share_of_atoms": 0.125, "formation_energy_eV_per_atom": -0.194, "structure_is_from": "Alexandria"}], "energy_above_that_mixture_meV_per_atom": 40}, "notes_on_the_results": {"notes": ["No lower state came from starting with parallel or opposed spins."]}, "run_times": {"relaxation_and_ground_state": ["The learned potential PET-MAD, first guess at the structure, which DFT may not use (6 atoms): 12 s on 4 vCPUs (AMD EPYC).", "r²SCAN single point, 16 runs (6 atoms): from 11 s (360 k-points, light settings) to 28 s (10×10×10 k-mesh) on 4 vCPUs (AMD EPYC), summing to 4.9 min.", "r²SCAN single point, 5 runs (12 atoms, spin-polarised, light settings): from 11 s (180 k-points) to 25 s (210 k-points) on 16 vCPUs (AMD EPYC), summing to 85 s.", "r²SCAN relaxation, 2 runs (6 atoms): 12 s (8×8×8 k-mesh, 5 steps) and 13 s (10×10×10 k-mesh, 3 steps) on 16 vCPUs (AMD EPYC).", "r²SCAN single point with band energies (6 atoms, 8×8×8 k-mesh, bands at 654 k-points): 13 s on 16 vCPUs (AMD EPYC).", "r²SCAN single point with density of states (6 atoms, 6×6×6 k-mesh, 12×12×12 k-mesh for the density of states): 11 s on 16 vCPUs (AMD EPYC).", "r²SCAN+SOC single point with density of states (6 atoms, 6×6×6 k-mesh, 12×12×12 k-mesh for the density of states): 31 s on 16 vCPUs (AMD EPYC).", "Together these used 64 vCPU-minutes."]}}